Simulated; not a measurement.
{"step": "ZrCl4* + SiH3* → ZrCl3* + SiH3Cl*", "face": "ZrSi₂(021)", "about": "Part of a network of reactions for the thermal atomic layer deposition of ZrSi2 on itself. The slab was cut from the crystal at rev-vdW-DF2's lattice (a = 3.698, b = 14.789, c = 3.674 Å), and is 8.9 Å thick, with its lowest 56% of atoms held and Si outermost. In rev-vdW-DF2 it had the lowest surface energy, by only 2.8%, of 36 endings of 9 low-index faces that aren't polar, each in its smallest cell, at chemical potentials midway between those of the film's equilibria with its two neighbouring solids. In rev-vdW-DF2's tests of this slab with Cl, CO and an adatom, a finer k-mesh than the energies' moved an energy of adsorption by up to 0.02 eV (1.3%), a wider cell (where the site was the same) by 0.03 eV (2.3%), and more held layers by 0.10 eV (7.1%), where the percentages are of those energies' mean size. By rev-vdW-DF2's static energies this ending would take up more Si even at the film's Si-poor limit, so a lone fragment here binds to a face that would probably be partly covered.", "method": "Plane-wave PAW DFT in our DFT code. rev-vdW-DF2 made the structures and vibrations, from starts that learned potentials proposed, and r²SCAN+rVV10, optB88-vdW and RPBE are single points on those structures. optB88-vdW is close kin to rev-vdW-DF2, so their agreement shows little, and RPBE has no dispersion, so it binds large fragments too weakly. A star marks what is adsorbed. Each fragment is alone in its cell on a clean face, where a film that grows is crowded and rough. Energies are electronic, with no zero-point energy unless they say so. The slab is Zr18Si36, with its lowest 30 atoms held, in a cell of 0.92 nm² by 25 Å, with a dipole correction. Its k-mesh is 2×2 shifted for structures and 3×3 for energies, which are extrapolated from a Gaussian smearing of 0.2 eV. Each energy had a search for lower electronic states. rev-vdW-DF2's also tested for a magnet, and the other methods have spin only where it found one. Wavenumbers are with the slab held still, so by the reduced mass the stretch of a bond to one of its atoms is too low, by up to about half where that atom is much the lighter. Reactants and products are each at their lowest found, and apart, from runs that aren't among those timed here. For a metal complex that any cycle doses, a whole silane, H2, O2, O3 and N2O, that is only among the forms in which it lands from the gas. Atoms count as bonded within 1.22 times the sum of their covalent radii plus 0.1 Å, and hollows of different stacking aren't told apart.", "search": "The learned potential PET-MAD began 18 scans and 40 guesses with the bonds half made, and refined the lowest, which it also tried at 24 other places. Another learned potential climbed from 32 copies of the lowest tops. DFT tried 3 of the lowest paths, and a lower one may exist. Moves between sites and conformers are taken to be faster than the step. One calculator jumped between all these structures, which is the likely cause of any warning on its trajectory's energy.", "known_errors": ["Against 15 barriers of small molecules on Ru, Rh, Ir and NiAl, derived from measurements (three are those of functionals that match molecular beams, one of them RPBE), the mean absolute error was 0.41 eV (46% of the mean size) in rev-vdW-DF2, 0.50 (55%) in r²SCAN+rVV10, 0.35 (39%) in optB88-vdW and 0.16 (18%) in RPBE. On average rev-vdW-DF2 put the 7 from the gas 0.56 eV (77%) too low, the 5 splittings on the surface 0.29 eV (31%) too low and the 3 recombinations 0.28 eV (22%) too high. In rev-vdW-DF2, 29 differences between them of over 0.2 eV (0.87 on average) were 58% off, and 86% had the right sign. So rev-vdW-DF2 missed our pass mark (0.2 eV and 25%, with differences under 50% off and 85% right in sign). RPBE met it. Trends between faces are barely tested. No measured case had a halogen, a precursor or a large ligand, or was on Mo or a silicide.", "In all 26 whole reactions that were checked against tabulated enthalpies (of metal halides, carbonyls and RuO₄), all four methods put the way from the gaseous precursor to the film too far uphill, by a mean 1.6 to 1.9 eV a molecule (47% to 57% of the mean size). Their spread doesn't show this error, and how it's shared among the steps is unknown.", "A random 162 steps were searched again on PET-MAD alone, about three times as hard and from another seed. In rev-vdW-DF2 its top was over 0.1 eV lower (about 14% of a typical barrier) in 24, and that much higher in 11. Only 10 of the lower ones were converged saddles that lead to the products, and those were at most 0.5 eV lower.", "As a test of the program alone, VASP made r²SCAN+rVV10 single points on the same structures for 1099 steps of smaller fragments without spin. Its barriers differed from our DFT code's by a mean 0.004 eV (0.6% of their mean size), and by at most 0.03."], "outcome": "The top is a saddle that was converged on DFT's forces, with a negative curvature along its mode. DFT relaxations from its two sides gave the structures before and after it. Those could stop at 0.05 eV/Å, so either may be a shelf and no true minimum.", "top_above_the_reactants_eV": {"rev-vdW-DF2": 1.0, "r²SCAN+rVV10": 1.0, "optB88-vdW": 1.11, "RPBE": 1.01, "range": "0.11 eV, 11% of their mean size (0.11 eV without RPBE)"}, "reaction_energy_eV": {"rev-vdW-DF2": 0.89, "r²SCAN+rVV10": 0.93, "optB88-vdW": 0.87, "RPBE": 0.52, "range": "0.41 eV, 51% of their mean size (0.06 eV without RPBE)", "signs": "agree"}, "rates": {"about": "By transition-state theory, at kT/h over the highest in free energy of the top and the two sides, with no tunnelling, diffusion or count of equivalent paths. Where two fragments meet, a constant is per site, and is to be multiplied by both coverages. The adsorbate's atoms vibrate harmonically on a rigid slab, with imaginary modes and those under 50 cm⁻¹ raised to that, which understates the entropy of what is loosely bound.", "°C": [200, 300, 400], "forward": {"rev-vdW-DF2_zero_point_change_to_the_top_eV": -0.04, "rev-vdW-DF2_prefactor_over_the_top_at_300_°C_per_s": "7.6e+11", "log10_rate_constant_per_s": {"rev-vdW-DF2": [1.7, 3.5, 4.7], "r²SCAN+rVV10": [1.8, 3.5, 4.7], "optB88-vdW": [0.5, 2.5, 3.9], "RPBE": [1.6, 3.4, 4.6], "range": [1.3, 1.0, 0.8], "range_without_RPBE": [1.3, 1.0, 0.8]}}, "backward": {"rev-vdW-DF2_zero_point_change_to_the_top_eV": -0.05, "rev-vdW-DF2_prefactor_over_the_top_at_300_°C_per_s": "3.7e+10", "log10_rate_constant_per_s": {"rev-vdW-DF2": [10.0, 10.1, 10.1], "r²SCAN+rVV10": [10.4, 10.4, 10.4], "optB88-vdW": [8.6, 8.9, 9.1], "RPBE": [5.9, 6.7, 7.2], "range": [4.5, 3.7, 3.2], "range_without_RPBE": [1.8, 1.5, 1.3]}}}, "in_rev-vdW-DF2": {"apart": {"ZrCl4*": "Zr to 3 Si and 3 Zr; Cl to 1 Zr (×3)", "SiH3*": "Si to 1 Si and 1 Zr; H to 1 Zr", "ZrCl3*": "Zr to 3 Si and 3 Zr; Cl to 1 Zr (×2)", "SiH3Cl*": "Si to 1 Zr; H to 1 Zr"}, "along_the_path": {"before": {"eV_against_the_top_on_the_structures_mesh": -0.7, "parting_Zr1–Cl4_Å": 2.53, "forming_Cl4–Si6_Å": 4.64, "bonded": "Zr to 3 Si and 3 Zr; Cl to 1 Zr (×3); Si to 2 Si and 2 Zr; H to 1 Zr (×2)"}, "top": {"eV_against_the_top_on_the_structures_mesh": 0.0, "parting_Zr1–Cl4_Å": 3.51, "forming_Cl4–Si6_Å": 3.12, "bonded": "Zr to 3 Si and 3 Zr; Cl to 1 Zr (×2); Cl to 1 Si; Si to 2 Si and 2 Zr; H to 1 Zr (×2)"}, "after": {"eV_against_the_top_on_the_structures_mesh": -0.02, "parting_Zr1–Cl4_Å": 4.1, "forming_Cl4–Si6_Å": 2.52, "bonded": "Zr to 3 Si and 3 Zr; Cl to 1 Zr (×2); Cl to 1 Si; Si to 2 Si and 2 Zr; H to 1 Zr (×2)"}}, "at_the_top": {"bonds_to_the_slab_Å": {"Zr1–Si(s)": [2.71, 2.72, 3.21], "Zr1–Zr(s)": [3.5, 3.62, 3.67], "Cl2–Zr(s)": [2.77], "Cl3–Zr(s)": [2.71], "Cl4–Si(s)": [2.19], "Si6–Si(s)": [2.29, 2.53], "Si6–Zr(s)": [2.81, 2.84], "H7–Zr(s)": [2.02], "H8–Zr(s)": [2.01]}, "own_bonds_Å": {"Zr1–Cl2": 2.47, "Zr1–Cl3": 2.53, "Zr1–Cl5": 2.37, "Si6–H7": 1.7, "Si6–H8": 1.71, "Si6–H9": 1.48}, "bader_charge_e": -1.0, "bader_charges_e": {"Zr1": 1.84, "Cl2": -0.63, "Cl3": -0.65, "Cl4": -0.69, "Cl5": -0.57, "Si6": 1.39, "H7": -0.56, "H8": -0.56, "H9": -0.57}, "work_function_eV": {"clean": 4.95, "with_it": 5.61}, "d_band_centre_of_the_bonded_atoms_when_clean_eV": 1.3, "largest_move_of_a_slab_atom_Å": 0.34, "wavenumbers_cm-1": "6 43 76 82 102 108 115 138 147 177 180 199 246 265 266 291 340 361 502 543 571 621 1085 1190 1312 1335 2199", "structure_Å": "Zr1 0.00 0.00 1.24; Cl2 2.06 -1.33 1.58; Cl3 -0.14 2.49 1.65; Cl4 -3.15 1.18 2.27; Cl5 -0.46 -0.53 3.51; Si6 -5.03 3.29 0.94; H7 -5.88 1.83 0.77; H8 -3.98 4.62 0.83; H9 -5.18 3.37 2.41; Si(s) -0.13 -0.01 -1.96; Zr(s) 2.19 -1.56 -1.18; Zr(s) -0.69 2.59 -1.00; Zr(s) -2.75 -0.45 -1.15; Si(s) -0.58 -2.02 -0.46; Si(s) 1.67 1.11 -0.59; Si(s) -3.08 1.87 0.19; Zr(s) -3.61 4.53 -1.15; Zr(s) -5.63 1.54 -1.22; Si(s) -6.52 4.32 -0.46"}}, "notes": ["SiH3Cl* is taken as it lands from the gas, with no full bond from its Si to the slab. A form with one may be much lower, and may be the one in which it lands on another face."], "doubts": ["Some of these results are doubtful; see the notes after them."], "notes_on_the_results": {"doubts": ["On a rigid slab the saddle has no imaginary mode, so its lowest one is left out of the rates."]}, "run_times": ["a search for a fragment's poses with the learned potential PET-MAD (59 atoms): 1,028 s on 16 vCPUs (Intel Xeon).", "a search for a step's saddles with the learned potential PET-MAD (63 atoms): 1,421 s on 16 vCPUs (AMD EPYC).", "rev-vdW-DF2 search for a saddle and its ends in our DFT code, with the learned potential PET-MAD choosing the steps (63 atoms): 708 s on 16 vCPUs (Intel Xeon).", "rev-vdW-DF2 relaxation of a slab in our DFT code (54 atoms): 18 s on 16 vCPUs (AMD EPYC).", "rev-vdW-DF2 single point on a slab in our DFT code, with a search for lower electronic states, 3 runs (54 to 63 atoms): 11 to 362 s each on 16 vCPUs (AMD EPYC, Intel Xeon).", "r²SCAN+rVV10 single point on a slab in our DFT code, with a search for lower electronic states, 2 runs (54 to 63 atoms): 105 to 114 s each on 16 vCPUs (Intel Xeon).", "optB88-vdW single point on a slab in our DFT code, with a search for lower electronic states, 2 runs (54 to 63 atoms): 23 to 50 s each on 16 vCPUs (AMD EPYC, Intel Xeon).", "RPBE single point on a slab in our DFT code, with a search for lower electronic states, 2 runs (54 to 63 atoms): 16 to 18 s each on 16 vCPUs (AMD EPYC).", "searches for saddles and their ends with a learned potential, and not DFT (63 atoms): 28 s on one shared H100.", "rev-vdW-DF2 force constants of an adsorbate by finite differences in our DFT code, 2 runs (63 atoms): 158 to 629 s each on 16 vCPUs (AMD EPYC, Intel Xeon)."]}